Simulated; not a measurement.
{"formula": "SnO2", "space_group": "P4_2/mnm", "property": "a dopant's or impurity's charge states, levels and formation energy", "of": {"defect": "interstitial As"}, "series": ["Guests between the atoms in SnO2 (P4_2/mnm)", "As between the atoms in different crystals"], "results": {"r²SCAN": {"method": {"name": "r²SCAN supercell at one k-point, searched from several starting structures in PBEsol, corrected for its size, and set against HSE06's band edges, with the energies of the states that are stable or nearly so from a larger supercell of 144 atoms", "program": "VASP 6.6.1 for the supercells and the alignment of the band edges, and our DFT code for the host's permittivities, gap in HSE06 and competing phases, with our own scripts for the search, the relaxations and the size correction", "known_error": "As it's run here, against 10 measured levels of interstitials (all in Si or Ge), this method was 0.08 eV off on average, or 7% of the gap (18% at worst), where guessing mid-gap is 27% off. Any that it didn't find in the gap (2) count as at its edge. That passed our mark. The tests of the method as it's run here weren't blind: the calculation, and our rules for which values count, were refined after results on those cases had been seen, though nothing was fitted to them. Formation energies were checked only for 8 interstitial 3d metals in Si, and were 0.43 eV (16%) from measured ones on average, and mostly too low.", "formation_energies": "They are VASP's, all lowered by 0.19 eV, which is our DFT code's difference from it on single points at a charge of +3, each with its own elements. That is because VASP's PAW files here are lighter. At a charge of +5 the shifted energy still lies about 0.11 eV above our DFT code's."}, "values": {"host_band_gap_in_HSE06_eV": 2.85, "stable_charges": [5, 3, 2, 1, 0], "transition_levels": [{"charges": "+5/+3", "above_valence_band_eV": 1.27, "below_conduction_band_eV": 1.58}, {"charges": "+3/+2", "rests_on": "a hydrogen-like model with r²SCAN's band mass", "above_valence_band_eV": 2.63, "below_conduction_band_eV": 0.22, "kind": "shallow donor"}, {"charges": "+2/+1", "rests_on": "a hydrogen-like model with r²SCAN's band mass", "above_valence_band_eV": 2.75, "below_conduction_band_eV": 0.1, "kind": "shallow donor"}, {"charges": "+1/0", "rests_on": "a hydrogen-like model with r²SCAN's band mass", "above_valence_band_eV": 2.83, "below_conduction_band_eV": 0.02, "kind": "shallow donor"}], "formation_energy_with_fermi_level_at_valence_band_top_eV": {"+5": -5.33, "+4": -3.46, "+3": -2.79, "+2": -0.16, "+1": 2.59, "0": 5.42}, "formation_energy_with_fermi_level_in_mid_gap_eV": 1.48, "growth_for_these_energies": {"favours_the_defect": "most", "chemical_potentials_from_elements_at_0_K_eV": {"As": 0.0}, "in_equilibrium_with": ["elemental As"]}}, "bader_charges": {"method": "Bader's partition of r²SCAN's density in our DFT code, on VASP's structures and spins, in units of e. They are usually much smaller than formal charges.", "by_the_cell's_charge": {"+5": {"guest": 2.81, "nearest_neighbours": [{"element": "O", "count": 6, "mean_charge": -1.25, "in_the_perfect_crystal": -1.31}]}, "+3": {"guest": 1.87, "nearest_neighbours": [{"element": "O", "count": 3, "mean_charge": -1.26, "in_the_perfect_crystal": -1.31}]}}}, "second_code": {"method": "Our DFT code repeated the stable states in r²SCAN as single points on VASP's structures and spins, with its own PAW files and its own energies of the elements. It then searched each for a lower electronic state, with the spin free and the atoms held. The structures, the band edges, any change in a larger supercell and any hydrogen-like estimate are taken from the first calculation, so those aren't checked.", "levels_above_valence_band": {"(+5/+3)": {"VASP_eV": 1.27, "dft_eV": 1.32, "difference_as_percent_of_the_gap": 2.0}}, "formation_energy_from_the_elements_in_mid_gap": {"dft_eV": 1.48, "difference_as_percent": -11.2}, "search_by_charge": {"+5": "It found no state more than 0.05 eV lower.", "+3": "It found no state more than 0.05 eV lower."}}, "g0w0": {"method": "Our DFT code ran G₀W₀ from r²SCAN, without spin–orbit coupling, on the host's own cell, with a k-mesh of 5×3×3, and on the defect's closed shells, with the supercell's 72 sites and one k-point. A closed shell's quasiparticle gives the level with the atoms held, and our own code corrects that for the cell's size, taking its charge as a point. VASP's energy of the relaxation that follows is added where an electron leaves, and subtracted where one arrives. A level that takes several electrons at once is the mean of its steps. These levels weren't converged in the cell's size or checked against measurements, and a d or f level can depend strongly on the functional from which G₀W₀ starts.", "host's_gap_eV": 3.28, "levels": {"(+5/+3)": {"r²SCAN's_level_as_percent_of_HSE06's_gap": 44, "G₀W₀'s_level_above_its_valence_band_eV": 1.2, "as_percent_of_its_gap": 37, "steps": [{"from_charge": 5, "to_charge": 4, "G₀W₀'s_level_with_the_atoms_held_eV": 2.23, "r²SCAN's_relaxation_energy_eV": 0.77, "change_in_a_larger_supercell_eV": 0.44, "doubt": "The guest has a host atom's site at a charge of +4 but not at +5, so this relaxation energy includes that rearrangement."}, {"from_charge": 3, "to_charge": 4, "G₀W₀'s_level_with_the_atoms_held_eV": -0.25, "r²SCAN's_relaxation_energy_eV": 0.75}]}}}}, "HSE06": {"method": {"name": "HSE06 supercell at one k-point, with the atoms relaxed from where r²SCAN left them after a search in PBEsol, and corrected for its size, with r²SCAN's changes of energy in a larger supercell of 144 atoms", "program": "Our DFT code, after the semilocal runs in VASP 6.6.1, with our own scripts for the search, the relaxations and the size correction", "known_error": "As it's run here, against 9 measured levels of interstitials (all in Si or Ge), this method was 0.13 eV off on average, or 12% of the gap (28% at worst), where guessing mid-gap is 26% off. Any that it didn't find in the gap (2) count as at its edge. That missed our pass mark, since it lacked over a fifth of the levels. It gave no value for 1 more. The tests of the method as it's run here weren't blind: the calculation, and our rules for which values count, were refined after results on those cases had been seen, though nothing was fitted to them."}, "values": {"host_band_gap_eV": 2.86, "stable_charges": [5, 3, 2, 1, 0], "transition_levels": [{"charges": "+5/+3", "above_valence_band_eV": 1.39, "below_conduction_band_eV": 1.47}, {"charges": "+3/+2", "rests_on": "a hydrogen-like model with r²SCAN's band mass", "above_valence_band_eV": 2.64, "below_conduction_band_eV": 0.22, "kind": "shallow donor"}, {"charges": "+2/+1", "rests_on": "a hydrogen-like model with r²SCAN's band mass", "above_valence_band_eV": 2.76, "below_conduction_band_eV": 0.1, "kind": "shallow donor"}, {"charges": "+1/0", "rests_on": "a hydrogen-like model with r²SCAN's band mass", "above_valence_band_eV": 2.84, "below_conduction_band_eV": 0.03, "kind": "shallow donor"}]}}, "DD-RSH-CAM": {"method": {"name": "DD-RSH-CAM supercell at one k-point, with the atoms relaxed from where r²SCAN left them after a search in PBEsol, and corrected for its size, with r²SCAN's changes of energy in a larger supercell of 144 atoms", "program": "Our DFT code, after the semilocal runs in VASP 6.6.1, with our own scripts for the search, the relaxations and the size correction", "known_error": "As it's run here, against 9 measured levels of interstitials (all in Si or Ge), this method was 0.23 eV off on average, or 20% of the gap (54% at worst), and mostly too high, where guessing mid-gap is 26% off. Any that it didn't find in the gap (2) count as at its edge. That missed our pass mark, since it lacked over a fifth of the levels. It gave no value for 1 more. The tests of the method as it's run here weren't blind: the calculation, and our rules for which values count, were refined after results on those cases had been seen, though nothing was fitted to them."}, "values": {"host_band_gap_eV": 4.14, "stable_charges": [5, 3, 2, 1, 0], "transition_levels": [{"charges": "+5/+3", "above_valence_band_eV": 2.48, "below_conduction_band_eV": 1.66}, {"charges": "+3/+2", "rests_on": "a hydrogen-like model with r²SCAN's band mass", "above_valence_band_eV": 3.92, "below_conduction_band_eV": 0.22, "kind": "shallow donor"}, {"charges": "+2/+1", "rests_on": "a hydrogen-like model with r²SCAN's band mass", "above_valence_band_eV": 4.04, "below_conduction_band_eV": 0.1, "kind": "shallow donor"}, {"charges": "+1/0", "rests_on": "a hydrogen-like model with r²SCAN's band mass", "above_valence_band_eV": 4.12, "below_conduction_band_eV": 0.03, "kind": "shallow donor"}]}}}, "formation_energy_from_the_elements_in_mid_gap": {"about": "The guest comes from its element at 0 K, and any atom that it replaces returns to its own, so no compound limits their chemical potentials. The Fermi level is in the middle of HSE06's gap, and each method has its own lowest charge there. The elements have r²SCAN's structures and magnetic orders in each method, but for weak moments and moves worth under 0.05 eV, and any change that r²SCAN found in a larger supercell is added in each. Unless it's noted otherwise, the r²SCAN and rev-vdW-DF2 values are VASP's, shifted by our DFT code's difference from it on single points in r²SCAN. The HSE06 value comes from the same code and supercells as its levels, with no dispersion forces. The rev-vdW-DF2 value comes from single points in VASP on r²SCAN's structures and spins, at each charge within 0.5 eV of the lowest in r²SCAN. HSE06's and rev-vdW-DF2's formation energies haven't been checked against measurements.", "r²SCAN": {"program": "VASP, shifted towards our DFT code", "charge": 3, "energy_eV": 1.48}, "HSE06": {"program": "our DFT code", "charge": 3, "energy_eV": 1.42, "by_charge_with_fermi_level_at_valence_band_top_eV": {"+5": -5.65, "+3": -2.87}}, "rev-vdW-DF2": {"program": "VASP, shifted towards our DFT code", "charge": 3, "energy_eV": 1.3}, "agreement": {"on_the_sign": "they agree", "spread_eV": 0.18, "spread_as_percent_of_the_mean_size": 13}}, "explaining_quantities": {"about": "These are for the first supercell, and the charges that came out stable, except those whose energy is only an estimate. Each functional relaxes from the last one's structure, and stops once it's predicted to gain under 8 meV more (16 in r²SCAN, after its first step), so distances may be a few hundredths of an Å off its own minimum, or still the last one's. One k-point can split bonds that should be equal, by as much as 6% for a soft centre in a narrow gap, and so a splitting of that size doesn't show a real distortion. A guest's move off its site may be false too. Orbitals are Kohn–Sham ones at the supercell's one k-point, which misses the band edges, and count from that functional's own valence-band top with no correction for the cell's charge, so they aren't transition levels. The nearest atoms needn't all be bonded.", "host_band_edges_on_r²SCAN's_structure_with_the_mean_potentials_aligned": {"r²SCAN": {"valence_band_top_eV": 0.0, "conduction_band_bottom_eV": 1.8}, "HSE06": {"valence_band_top_eV": -0.92, "conduction_band_bottom_eV": 1.93}}, "host_static_permittivity_in_r²SCAN_principal_values": [9.6, 12.0, 12.0], "r²SCAN": {"moments_and_shares": "within VASP's atomic spheres", "by_charge": {"+5": {"nearest_atoms_Å": {"O": [1.79, 1.79, 1.88, 1.89, 1.89, 1.89]}, "largest_move_of_a_host_atom_Å": 0.47, "the_cell's_moment_μB": 0, "highest_filled_orbital": {"eV": -0.36, "percent_on_the_guest": 0}, "lowest_empty_orbital": {"eV": 2.18, "percent_on_the_guest": 4}}, "+3": {"nearest_atoms_Å": {"O": [1.75, 1.8, 1.8], "Sn": [2.6]}, "largest_move_of_a_host_atom_Å": 1.99, "the_cell's_moment_μB": 0, "highest_filled_orbital": {"eV": 0.41, "percent_on_the_guest": 24}, "lowest_empty_orbital": {"eV": 2.71, "percent_on_the_guest": 2}}}}, "HSE06": {"moments_and_shares": "Hirshfeld's and Voronoi's, in our DFT code", "by_charge": {"+5": {"nearest_atoms_Å": {"O": [1.77, 1.77, 1.86, 1.87, 1.87, 1.87]}, "largest_move_of_a_host_atom_Å": 0.49, "the_cell's_moment_μB": 0, "highest_filled_orbital": {"eV": -0.36, "percent_on_the_guest": 0}, "lowest_empty_orbital": {"eV": 3.37, "percent_on_the_guest": 2}}, "+3": {"nearest_atoms_Å": {"O": [1.74, 1.79, 1.79], "Sn": [2.6]}, "largest_move_of_a_host_atom_Å": 1.96, "the_cell's_moment_μB": 0, "highest_filled_orbital": {"eV": 0.78, "percent_on_the_guest": 27}, "lowest_empty_orbital": {"eV": 3.83, "percent_on_the_guest": 2}}}}, "DD-RSH-CAM": {"moments_and_shares": "Hirshfeld's and Voronoi's, in our DFT code", "by_charge": {"+5": {"nearest_atoms_Å": {"O": [1.76, 1.76, 1.84, 1.85, 1.85, 1.85]}, "largest_move_of_a_host_atom_Å": 0.51, "the_cell's_moment_μB": 0, "highest_filled_orbital": {"eV": -0.35, "percent_on_the_guest": 0}, "lowest_empty_orbital": {"eV": 4.74, "percent_on_the_guest": 1}}, "+3": {"nearest_atoms_Å": {"O": [1.72, 1.75, 1.75], "Sn": [2.58]}, "largest_move_of_a_host_atom_Å": 1.89, "the_cell's_moment_μB": 0, "highest_filled_orbital": {"eV": 1.06, "percent_on_the_guest": 29}, "lowest_empty_orbital": {"eV": 5.17, "percent_on_the_guest": 2}}}}}, "structure": {"host": {"relaxed_in": "r²SCAN", "relaxed_by": "our DFT code", "cell": {"a": 4.759, "c": 3.201}, "sites": [["Sn", "2a", 0, 0, 0], ["O", "4f", 0.3059, 0.3059, 0]], "starting_structure": "a measured one from the Crystallography Open Database"}, "defect_in_r²SCAN": {"supercell_vectors_Å": [[9.519, 0.0, 0.0], [0.0, 9.519, 0.0], [0.0, 0.0, 9.603]], "the_16_nearest_atoms_from_the_guest_by_charge_Å": {"+5": [["O", -0.99, 1.49, 0.0], ["O", 0.99, -1.49, 0.0], ["O", 1.18, 0.72, 1.28], ["O", -1.18, -0.72, 1.28], ["O", -1.18, -0.72, -1.28], ["O", 1.18, 0.72, -1.29], ["Sn", 2.79, -0.1, 0.01], ["Sn", -2.79, 0.1, 0.01], ["Sn", 0.04, 2.58, -1.66], ["Sn", 0.04, 2.57, 1.67], ["Sn", -0.04, -2.58, -1.66], ["Sn", -0.04, -2.57, 1.67], ["O", 0.96, 3.29, 0.01], ["O", -0.96, -3.29, 0.01], ["O", -0.89, 1.48, -3.14], ["O", 0.89, -1.48, -3.14]], "+3": [["O", -1.43, -1.01, 0.0], ["O", 0.75, -0.51, -1.56], ["O", 0.75, -0.51, 1.56], ["Sn", -0.13, 2.6, 0.0], ["O", -1.0, 1.78, 1.67], ["O", -1.0, 1.77, -1.67], ["O", 1.75, 2.03, 0.0], ["O", 1.47, -2.71, 0.0], ["Sn", -0.07, 0.68, -3.2], ["Sn", -0.07, 0.68, 3.2], ["O", 3.18, -0.79, 0.0], ["Sn", 2.38, -1.8, 1.62], ["Sn", 2.38, -1.8, -1.63], ["Sn", -2.48, -1.8, 1.66], ["Sn", -2.49, -1.8, -1.66], ["O", -1.54, -0.75, 3.17]]}}}, "notes": {"on all the methods": ["Charges from +5 to −3 were calculated, in a supercell of 72 atoms whose images lie 9.5 Å apart. There, at one mean-value k-point, away from Γ, VASP relaxed 80 defect structures with PBEsol, and then, with r²SCAN, the best at each charge that the defect held. A relaxation stops, often at its first step in the second functional, once it is predicted to gain under 4 meV more in the first or 8 meV in the second (16 after its first step), and that gain is counted. One that runs out of steps may have up to 50 meV left. The size correction (after Kumagai and Oba) uses a static permittivity of 9.6 to 12.0 by axis. Of the structures in PBEsol, 40 began from random places, at charges of +5, +4, +3 and +1, and eight of these came to no usable end. Where PBEsol left other forms near the best there, the lowest few were relaxed in r²SCAN too. Last, four in PBEsol began from the best structure of a nearby charge. That stage, with its finds carried to nearby charges, lowered the first supercell's own state by 0.05 eV at +4 and 0.45 eV at +3.", "Only its likeliest places and some random ones were calculated, so a lower one may have been missed.", "A guest that takes a host atom's site, and leaves that atom between the others, can count as this defect too, but the search often misses such forms. The values aren't compared with those of the two as separate defects, which may cost less.", "Only the nearest neighbours are listed, so longer bonds may be left out.", "Every value leaves out spin–orbit coupling, which in r²SCAN hardly changes the host's gap.", "The host was relaxed with its symmetry kept. On a coarser k-mesh that both codes took, VASP's gap with the supercell's PAW files differs from our DFT code's in HSE06 by −0.016 eV (−0.5%), and in DD-RSH-CAM by −0.038 eV (−0.9%).", "DD-RSH-CAM's share of exact exchange comes from the electronic permittivity in r²SCAN, and wasn't made self-consistent. Fitted to the screening in the random-phase approximation on r²SCAN's bands, its inverse range is 1.46 Å⁻¹.", "The search can still miss a lower structure. In 91 settled defects of a random sample, twelve further random starting structures at each charge that they held lowered the least energy at some Fermi level by over 0.1 eV in 11, in r²SCAN's first supercell. The median of those falls was 0.4 eV (17% of the gap), and the largest 1.9 eV. Counting unstable charges too, 27 of 424 states fell by over 0.1 eV. This record's values include no such further random structures.", "At a charge of +4 and +3, the stage with random starts replaced the search's earlier state, for a gain of under 0.5 eV. That earlier state didn't go on to any larger supercell or hybrid, where it could be the lower. ", "To scale any error here, 0.1 eV is 3.5% of this crystal's gap in HSE06. The tests and other runs of ours that the methods' notes cite mostly used earlier builds of the programs."], "on r²SCAN": ["Aligned by the mean electrostatic potential, HSE06's valence-band top lies 0.92 eV below r²SCAN's, and its conduction-band bottom 0.13 eV above r²SCAN's, whose gap is 1.80 eV with the supercell's settings. Unless it is said below, a deep level stays put while those edges move, so its depth changes by that edge's shift.", "With r²SCAN, VASP also relaxed the states that are stable or nearly so in a larger supercell, of 144 atoms whose images lie 13.5 Å apart, and corrected them likewise. That changed their energies by −0.20 eV at +5, +0.23 eV at +4 and +0.23 eV at +3. The results include those changes, while the structures are the first cell's. Any other charge takes the change of the nearest one that was repeated. Counting from the valence-band top, the first cell alone gave (+5/+3) at 1.05 eV; (+3/+2) shallow, about 0.22 eV from the conduction-band bottom by a hydrogen-like model; (+2/+1) shallow, about 0.099 eV from the conduction-band bottom by a hydrogen-like model; (+1/0) shallow, about 0.025 eV from the conduction-band bottom by a hydrogen-like model. A still larger cell might move (+5/+3) and the formation energy by up to as much again, either way.", "The level (+5/+3) takes more than one electron at once (negative U), and there the charge +4 lies 0.61 eV higher. The level (+3/+2) is shallow: no deeper state of its electron was found by a search that began in PBEsol, and a hydrogen-like model with a calculated band mass of 0.22 free-electron masses binds it by roughly 0.22 eV. The level (+2/+1) is shallow: no deeper state of its electron was found by a search that began in PBEsol, and a hydrogen-like model with a calculated band mass of 0.22 free-electron masses binds it by roughly 0.099 eV. The level (+1/0) is shallow: no deeper state of its electron was found by a search that began in PBEsol, and a hydrogen-like model with a calculated band mass of 0.22 free-electron masses binds it by roughly 0.025 eV.", "At a charge of +3, it has 3 O at 1.75 to 1.80 Å, and one Sn atom has moved 2.0 Å away from it. At a charge of +5, it has 6 O at 1.79 to 1.89 Å.", "At a charge of +1 it or the atoms near it can rearrange, but the best such structure that was found misses being stable by 0.50 eV where it comes nearest: it has 3 O at 1.90 to 2.02 Å, and one Sn atom has moved 1.1 Å away from it.", "At a charge of +5 the correction for the cell's size is 5.4 eV. It takes the charge as a point, and hasn't been tested here at so high a charge, so what rests on that state is less sure than usual.", "With the Fermi level less than 1.07 eV above the valence-band top its energy is below zero, so it would form until it had pushed the Fermi level back.", "The size correction reaches 5.4 eV in the first supercell, so the energy at a charge of +5, +4 and +3 is less sure. HSE06 often makes so wide a gap too narrow, by a few tenths of an eV or, in the widest, by over 2 eV, so levels may lie further from one edge or both than is given, and one just inside the true gap may be missed. The edges' error also passes into the formation energies of charged states, and of those with a shallow or localised carrier.", "The chemical potentials rest on energies at 0 K in r²SCAN, by our DFT code, of the elements, the host and any competing phases, each relaxed within its symmetry and searched for lower magnetic states in small cells. Those phases were picked from lists of known and predicted crystals by earlier calculations and learned potentials' estimates, so one may have been missed. Unmeasured cells that seem to be only the host with a little of the guest weren't counted.", "At a charge of +3 it has in effect taken one Sn's site in the first supercell, so the atom without a site is the host's."], "on HSE06": ["Our DFT code then relaxed the perfect cell and five of the defect's structures in HSE06, on the same lattice. The perfect cell's atoms hardly moved. The valence-band top and the gap of 2.86 eV are HSE06's by our DFT code for the crystal's own cell, whose atoms were relaxed likewise, but on a k-mesh and with its symmetry kept. That widened the gap by 0.01 eV.", "At each structure's end our DFT code searched for a lower electronic state, with the net spin free. The atoms were held in that search, so it can miss a state that is lower only once they have moved. For the states that count it found none more than 0.03 eV lower.", "With r²SCAN, VASP also relaxed the states that are stable or nearly so in a larger supercell, of 144 atoms whose images lie 13.5 Å apart, and corrected them likewise. That changed their energies by −0.20 eV at +5, +0.23 eV at +4 and +0.23 eV at +3. HSE06 wasn't run in that cell, and its energies at those charges are given the same changes. A still larger cell might move a level by up to as much again, either way. Any other charge takes the change of the nearest one that was repeated.", "As the Fermi level rises through the gap, the defect's charge goes from +5 to +3, then +2, then +1, then 0. (+5/+3) lies 1.39 eV above the valence-band top and 1.47 eV below the conduction-band bottom. It takes more than one electron at once (negative U), and there the charge +4 lies 0.80 eV higher. (+3/+2) is shallow: no deeper state of its electron was found, and a hydrogen-like model with a calculated band mass of 0.22 free-electron masses binds it by roughly 0.22 eV. (+2/+1) is shallow: no deeper state of its electron was found, and a hydrogen-like model with a calculated band mass of 0.22 free-electron masses binds it by roughly 0.099 eV. (+1/0) is shallow: no deeper state of its electron was found, and a hydrogen-like model with a calculated band mass of 0.22 free-electron masses binds it by roughly 0.025 eV. No negative state was found to be stable in the gap.", "Counting from the valence-band top, the study from r²SCAN's energies, in HSE06's gap of 2.85 eV on r²SCAN's structure, has (+5/+3) at 1.27 eV; (+3/+2) shallow, about 0.22 eV from the conduction-band bottom by a hydrogen-like model; (+2/+1) shallow, about 0.099 eV from the conduction-band bottom by a hydrogen-like model; (+1/0) shallow, about 0.025 eV from the conduction-band bottom by a hydrogen-like model.", "At a charge of +3, it has 3 O at 1.74 to 1.79 Å, and one Sn atom has moved 2.0 Å away from it. At a charge of +5, it has 6 O at 1.77 to 1.87 Å.", "At a charge of +1 it can rearrange, but the best such structure that was found misses being stable by 0.51 eV where it comes nearest: it has 3 O at 1.89 to 2.01 Å, and one Sn atom has moved 1.1 Å away from it.", "In HSE06 some of the charge is in a band at a charge of +2, so that state is left out.", "The defect's own relaxation in HSE06 gained 0.06 eV at +5, 0.08 eV at +4, 0.04 eV at +3 and 0.03 eV at +1.", "At a charge of +5 the correction for the cell's size is 3.9 eV. It takes the charge as a point, and hasn't been tested here at so high a charge, so what rests on that state is less sure than usual.", "These further numbers aren't settled. A state at a charge of +2 isn't counted, since some of the charge is in a band. If it is counted, then by HSE06's own states, at +5, +4, +3, +2 and +1, (+3/+2) lies 0.30 eV inside the conduction band. The energy of so spread an electron depends on the cell. At its one k-point, the perfect crystal's lowest empty level lies 1.00 eV above the conduction-band bottom, and the electron gains up to 0.15 eV by exchange with itself.", "A shallow level's depth isn't the hybrid's own, since the model takes the mass and permittivity that the study in r²SCAN used. HSE06 often makes so wide a gap too narrow, by a few tenths of an eV or, in the widest, by over 2 eV, so levels may lie further from one edge or both than is given, and one just inside the true gap may be missed.", "At a charge of +3 it has in effect taken one Sn's site in the first supercell, so the atom without a site is the host's."], "on DD-RSH-CAM": ["Our DFT code then relaxed the perfect cell and five of the defect's structures in DD-RSH-CAM, on the same lattice. The perfect cell's atoms moved by up to 0.01 Å, which gained 0.02 eV, and the defect's structures were given the same moves beforehand. The valence-band top and the gap of 4.14 eV are DD-RSH-CAM's by our DFT code for the crystal's own cell, whose atoms were relaxed likewise, but on a k-mesh and with its symmetry kept. That widened the gap by 0.02 eV. DD-RSH-CAM's share of exact exchange falls from 100% at short range to 24% at long range, which is the inverse of the crystal's electronic permittivity, and is half way between at 0.3 Å.", "At each structure's end our DFT code searched for a lower electronic state, with the net spin free. The atoms were held in that search, so it can miss a state that is lower only once they have moved. For the states that count it found none more than 0.03 eV lower.", "With r²SCAN, VASP also relaxed the states that are stable or nearly so in a larger supercell, of 144 atoms whose images lie 13.5 Å apart, and corrected them likewise. That changed their energies by −0.20 eV at +5, +0.23 eV at +4 and +0.23 eV at +3. DD-RSH-CAM wasn't run in that cell, and its energies at those charges are given the same changes. A still larger cell might move a level by up to as much again, either way. Any other charge takes the change of the nearest one that was repeated.", "As the Fermi level rises through the gap, the defect's charge goes from +5 to +3, then +2, then +1, then 0. (+5/+3) lies 2.48 eV above the valence-band top and 1.66 eV below the conduction-band bottom. It takes more than one electron at once (negative U), and there the charge +4 lies 0.95 eV higher. (+3/+2) is shallow: no deeper state of its electron was found, and a hydrogen-like model with a calculated band mass of 0.22 free-electron masses binds it by roughly 0.22 eV. (+2/+1) is shallow: no deeper state of its electron was found, and a hydrogen-like model with a calculated band mass of 0.22 free-electron masses binds it by roughly 0.099 eV. (+1/0) is shallow: no deeper state of its electron was found, and a hydrogen-like model with a calculated band mass of 0.22 free-electron masses binds it by roughly 0.025 eV. No negative state was found to be stable in the gap.", "Counting from the valence-band top, the study from r²SCAN's energies, in HSE06's gap of 2.9 eV, has (+5/+3) at 1.27 eV; (+3/+2) shallow, about 0.22 eV from the conduction-band bottom by a hydrogen-like model; (+2/+1) shallow, about 0.099 eV from the conduction-band bottom by a hydrogen-like model; (+1/0) shallow, about 0.025 eV from the conduction-band bottom by a hydrogen-like model. That puts (+5/+3) 1.58 eV below HSE06's conduction-band bottom.", "At a charge of +3, it has 3 O at 1.72 to 1.75 Å, and one Sn atom has moved 1.9 Å away from it. At a charge of +5, it has 6 O at 1.76 to 1.85 Å.", "At a charge of +1 it can rearrange, but the best such structure that was found misses being stable by 0.01 eV where it comes nearest: it has 3 O at 1.87 to 2.01 Å, and one Sn atom has moved 1.2 Å away from it.", "In DD-RSH-CAM some of the charge is in a band at a charge of +2, so that state is left out.", "The defect's own relaxation in DD-RSH-CAM gained 0.22 eV at +5, 0.26 eV at +4, 0.19 eV at +3 and 0.12 eV at +1.", "At a charge of +5 the correction for the cell's size is 3.9 eV. It takes the charge as a point, and hasn't been tested here at so high a charge, so what rests on that state is less sure than usual.", "These further numbers aren't settled. A state at a charge of +2 isn't counted, since some of the charge is in a band. If it is counted, then by DD-RSH-CAM's own states, at +5, +4, +3, +2 and +1, (+3/+2) lies 0.04 eV inside the conduction band. The energy of so spread an electron depends on the cell. At its one k-point, the perfect crystal's lowest empty level lies 1.07 eV above the conduction-band bottom, and the electron gains up to 0.45 eV by exchange with itself.", "A shallow level's depth isn't the hybrid's own, since the model takes the mass and permittivity that the study in r²SCAN used. In our tests on oxides of Zn, Cd or main-group metals, DD-RSH-CAM's gap was usually wider than the measured one, in nine of them by 0.7 eV on average. So this gap may be too wide, and levels may lie nearer one edge or both than is given."]}, "run_times": ["HSE06 single point, with a search for lower states, in our DFT code (72 atoms): 282 s on 8 vCPUs (AMD EPYC).", "HSE06 relaxation, with a search for lower states, in our DFT code (72 atoms): 135 s on 8 vCPUs (AMD EPYC).", "HSE06 band edges of the host in our DFT code (6 atoms): 7 s on 16 vCPUs (AMD EPYC).", "HSE06 relaxation of the host's own cell in our DFT code (6 atoms): 16 s on 8 vCPUs (AMD EPYC).", "HSE06 band edges of the host in our DFT code (6 atoms): 15 s on 8 vCPUs (AMD EPYC).", "HSE06 relaxation, with a search for lower states, in our DFT code, 5 runs (73 atoms): 14 to 30 s each on one H200.", "DD-RSH-CAM single point, with a search for lower states, in our DFT code (72 atoms): 334 s on 8 vCPUs (AMD EPYC).", "DD-RSH-CAM relaxation, with a search for lower states, in our DFT code (72 atoms): 217 s on 8 vCPUs (AMD EPYC).", "DD-RSH-CAM band edges of the host in our DFT code (6 atoms): 11 s on 16 vCPUs (AMD EPYC).", "DD-RSH-CAM relaxation of the host's own cell in our DFT code (6 atoms): 16 s on 8 vCPUs (AMD EPYC).", "DD-RSH-CAM band edges of the host in our DFT code (6 atoms): 15 s on 8 vCPUs (AMD EPYC).", "DD-RSH-CAM relaxation, with a search for lower states, in our DFT code, 5 runs (73 atoms): 22 to 45 s each on one H200.", "HSE06 single point of a reference in our DFT code (2 atoms): 57 s on 8 vCPUs (AMD EPYC).", "r²SCAN single point, with a search for lower states, in our DFT code, 3 runs (72 to 73 atoms): 32 to 36 s each on 8 vCPUs (AMD EPYC).", "r²SCAN single point of a reference in our DFT code (2 atoms): 6 s on 8 vCPUs (AMD EPYC).", "G₀W₀ of the host in our DFT code (6 atoms): 6 s on 16 vCPUs (AMD EPYC).", "G₀W₀ of a doped supercell in our DFT code, 2 runs (73 atoms): 47 to 162 s each on 16 vCPUs (AMD EPYC)."]}